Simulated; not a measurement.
{"formula": "Ni2GeSi", "space_group": "P2_1/m", "property": "dilute substitutional solute", "of": {"solute": "Ga"}, "method": {"name": "r²SCAN supercell, relaxed in a fixed cell and corrected for its strain", "program": "dft", "known_error": "In pure non-magnetic metals, plain r²SCAN missed 22 measured heats of solution by 0.13 eV on average and up to 0.5, 32 changes of volume by 0.6 Å³ and up to 3.8, with transition metals' the worst, and 18 bindings with a vacancy by 0.07 eV and up to 0.2, and all three heats at saturation were 0.3 to 0.7 eV too high; no compound was checked."}, "notes": ["One atom of Ga took the place of one of Si or Ge or Ni in a supercell of 64 atoms that repeats every 10.3 Å, and the atoms were relaxed in the fixed cell. Each of four unlike sites was calculated.", "No site between the atoms was calculated. Each relaxation kept its starting symmetry, so a lower form with less would have been missed. Zero-point motion and the entropy of vibrations are left out.", "An element's sites are numbered in the order in which the structure lists them."], "values": {"replaces": "Si", "heat_of_solution_from_its_element_eV": -0.35, "chemical_potential_of_the_replaced_atom_for_that_heat_from_its_element_eV": -0.53, "replaces_at_saturation": "Ge", "heat_of_solution_at_saturation_eV": -0.04, "change_of_volume_Å3_per_solute_atom": 1.9}, "structure": {"cell": {"a": 5.214, "b": 3.381, "c": 5.72, "beta": 90.08}, "sites": [["Ni", "2e", 0.001, 0.25, 0.2977], ["Ni", "2e", 0.5109, 0.25, 0.1806], ["Ge", "2e", 0.6874, 0.25, 0.588], ["Si", "2e", 0.1834, 0.25, 0.9211]], "relaxed_in": "r²SCAN", "starting_structure": "an ordered model of a disordered alloy, made by putting other elements into a structure from the Materials Project or the Crystallography Open Database and relaxing it with the learned potential PET-OMat"}, "ground_state": {"method": "r²SCAN", "program": "dft", "energy_above_hull_meV_per_atom": 33, "magnetic_order": "none"}, "notes_on_the_results": {"notes": ["Its heat of solution on Si is −0.35 eV, counted from α-Ga (space group Cmce), so dissolving it gives off heat. That is for the growth of the host that favours the solute most, with a chemical potential, counted from the element at 0 K, of −0.53 eV for Si, in equilibrium with solid Ni₂Si from the Materials Project and solid NiGe from the Materials Project. It would be −0.33 eV on Ge, 1.59 eV on Ni2 and 1.79 eV on Ni1, in the growth that favours each. So those differences aren't site preferences. In a growth in which the host is poorest in Si, the Ga prefers the site of Si to that of Ge by 0.03 eV. In a growth in which the host is poorest in Ge, the Ga prefers the site of Ge to that of Si by 0.19 eV. In a growth in which the host is poorest in Ni, the Ga prefers the site of Ge to that of Si by 0.19 eV. At saturation the heat on Ge is −0.04 eV, with chemical potentials, counted from the elements at 0 K, of −0.29 eV for Ga and 0.00 eV for Ge, in equilibrium with solid Ni₂Si from the Materials Project, solid NiSi from the Materials Project and solid Ni₆Ga₈Si (structure by analogy). That heat depends on how stable solid Ni₆Ga₈Si really is, for which only a predicted structure was used. With little or no cost even then, it may dissolve far beyond the dilute limit, or form a compound that isn't listed. The host lies 33 meV per atom above its competing phases, which set the chemical potentials. Its own atoms' are on average that much higher, and one element's may be several times that, which would shift the heats.", "Relaxing moves the nearest atoms: 6 Ni by 0.08 Å outwards on average; 2 Si by under 0.01 Å on average. By the cell's stress and the host's bulk modulus, each atom of Ga would swell the crystal by 1.9 Å³, or 15% of a mean atom's volume. No moment was put on the solute."]}, "run_times": {"this_property": ["Choice of a supercell: 3 s on 16 vCPUs (Intel Xeon).", "r²SCAN single point, 11 runs: from 11 s (8 atoms, 1,440 k-points) to 4.4 min (64 atoms, 180 k-points) on 16 vCPUs (AMD EPYC), summing to 24 min.", "r²SCAN relaxation in a fixed cell, 8 runs (64 atoms, 3×3×3 k-mesh): from 54 s (4 steps) to 94 s (5 steps) on 16 vCPUs (AMD EPYC), summing to 9.7 min.", "Together these used 9.0 vCPU-hours.", "Its runs, timed or not, include those on the perfect crystal, but not any shared ones behind its elements' energies and its competing phases."]}}